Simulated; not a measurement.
{"formula": "C6H13NO4", "space_group": "P2/c", "property": "orbital make-up of the electronic states", "method": {"name": "r²SCAN+rVV10, with Löwdin's projections of the states", "program": "our DFT code", "known_error": "In our tests on 61 crystals, our DFT code and VASP agreed within 0.05 eV on a centre and 1 point on a share nine times in ten, but another choice of orbitals often changes a share by 10 to 60% of itself, and typically moves a centre by 0.1 eV, or by 0.3 for an early metal's d and 0.7 for a metal's p."}, "notes": ["Our DFT code projects the states on free atoms' orbitals, made orthogonal by Löwdin's method, and our own script averages over energy, so counts and shares are approximate.", "A shell's centre is the mean energy of the middle 80% of its filled states, over all its element's atoms, and its marks are the means around their 10% and 90% points. Its count includes its share of the bonds, so a formally empty shell has one too.", "What a shell has below the lowest energy that is counted, as in the 2s bands of N, O and F, is left out, so its count can be short.", "Energies are from the valence-band top, and states are counted down to −12 eV. A shell may have gaps between its marks, so its centre is a mean and needn't be a level. Weight in a distant band can pull a mark far out, and the centre too.", "The shares of the highest filled and the lowest empty state are means over any states that are degenerate with them. Those within 0.3 eV can differ, since a flatter band nearby can outweigh that state.", "The rest of the states lies in shells that aren't named, such as most elements' outer s, or in no orbital, as between the atoms.", "The remaining notes are on the crystal's structure and ground state.", "Another structure of this formula may hold other molecules, as an isomer does, and then isn't a form of the same compound.", "The gap in r²SCAN+rVV10 is typically 20 to 30% too narrow, by our tests."], "values": {"filled_shells": {"C 2p": {"electrons_per_atom": 2.7, "centre_eV": -5.47, "lower_mark_eV": -8.4, "upper_mark_eV": -4.0}, "H 1s": {"electrons_per_atom": 0.6, "centre_eV": -5.57, "lower_mark_eV": -9.4, "upper_mark_eV": -4.1}, "O 2p": {"electrons_per_atom": 4.7, "centre_eV": -3.56, "lower_mark_eV": -7.5, "upper_mark_eV": -0.8}, "N 2p": {"electrons_per_atom": 2.3, "centre_eV": -6.23, "lower_mark_eV": -7.8, "upper_mark_eV": -4.0}}, "shares_within_0.3_eV_of_the_valence_band_top_percent": {"O 2p": 83, "C 2p": 9, "H 1s": 1, "the rest": 7}, "shares_within_0.3_eV_of_the_conduction_band_bottom_percent": {"C 2p": 49, "O 2p": 45, "H 1s": 1, "the rest": 5}, "shares_of_the_highest_filled_state_percent": {"O 2p": 82, "C 2p": 10, "the rest": 7}, "shares_of_the_lowest_empty_state_percent": {"C 2p": 46, "O 2p": 43, "H 1s": 3, "the rest": 8}}, "structure": {"cell": {"a": 8.404, "b": 5.45, "c": 10.916, "beta": 123.72}, "sites": [["C", "4g", 0.0456, 0.1003, 0.3336], ["C", "4g", 0.3533, 0.4105, 0.747], ["C", "4g", 0.407, 0.2721, 0.1159], ["H", "2a", 0, 0, 0], ["H", "4g", 0.2523, 0.4721, 0.252], ["H", "4g", 0.2829, 0.3042, 0.6459], ["H", "4g", 0.3096, 0.1475, 0.1204], ["H", "4g", 0.3291, 0.391, 0.0198], ["H", "4g", 0.4266, 0.2904, 0.8427], ["H", "4g", 0.4809, 0.1721, 0.3844], ["O", "4g", 0.0625, 0.0048, 0.1299], ["O", "4g", 0.2058, 0.1896, 0.417], ["N", "2f", 0.5, 0.4304, 0.25]], "relaxed_in": "r²SCAN+rVV10", "starting_structure": "a measured one from the Crystallography Open Database"}, "ground_state": {"method": "r²SCAN+rVV10", "program": "our DFT code", "energy_above_hull_meV_per_atom": 154, "magnetic_order": "none"}, "notes_on_the_results": {"notes": ["The remaining notes are on the crystal's structure and ground state.", "Its volume ends 5% smaller than in the measured structure from which it began. The calculation leaves out thermal and zero-point expansion.", "Another structure of this formula, a measured one (COD 2211746) in space group P2/c too but with its atoms arranged differently, lies 44 meV per atom below the crystal."]}, "run_times": {"this_property": ["Our DFT code, r²SCAN+rVV10 single point with density of states (48 atoms, 45 k-points, 420-point k-mesh for the density of states): 41 s on 16 vCPUs (AMD EPYC)."]}}